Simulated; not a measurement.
{"formula": "InGa2As3", "space_group": "Cc", "property": "self-trapping of a carrier as a small polaron", "of": {"carrier": "hole"}, "method": {"name": "r²SCAN+rVV10 supercell at one k-point, searched from several distortions in PBEsol, with the carrier's self-interaction avoided by taking its energy from an orbital of the distorted, neutral cell and its forces from a run with a twentieth of it", "program": "VASP 6.6.1, with our DFT code for the permittivities", "known_error": "In 34 cases in oxides and halides, of which only three were free holes, it agreed with measurement on whether a carrier traps itself."}, "notes": ["A starting distortion around a single atom was calculated for As and Ga, and for no other element. A lower state may have been missed, since the starting structures covered two of the three sites of As.", "Only a few of the crystal's bonds and sites were distorted, so a trap elsewhere isn't ruled out."], "caution": "The crystal's structure or ground state is in some doubt; see the notes after the results.", "values": {"trapping_energy_eV": 0.0}, "structure": {"cell": {"a": 7.085, "b": 12.295, "c": 7.073, "beta": 109.27}, "sites": [["In", "4a", 0, 0.086, 0], ["Ga", "4a", 0.0003, 0.417, -0.0001], ["Ga", "4a", 0.4992, 0.246, -0.0006], ["As", "4a", 0.364, 0.4071, 0.1102], ["As", "4a", 0.3675, 0.2399, 0.6302], ["As", "4a", 0.3918, 0.0817, 0.1321]], "relaxed_in": "r²SCAN+rVV10", "starting_structure": "a calculated one from the Alexandria database"}, "ground_state": {"method": "r²SCAN+rVV10", "program": "our DFT code", "energy_above_hull_meV_per_atom": 11, "magnetic_order": "none"}, "notes_on_the_results": {"notes": ["The supercell has 48 atoms, and its images lie 10.8 Å apart. In that cell, at one mean-value k-point, away from Γ, VASP relaxed four starting distortions with PBEsol, in which none bound the hole, and then the likeliest of them with r²SCAN+rVV10. In r²SCAN+rVV10, at that k-point, the undistorted cell's highest filled orbital is 74% on As, 16% on Ga and 10% on In, counting only what lies within spheres about the atoms.", "No self-trapped hole was found. From the likeliest starting structure it spread too far to count as localised in both functionals, even when the forces that it exerts on the atoms were artificially increased. So the trapping energy is given as 0. A large polaron, wider than the cell, isn't ruled out.", "The remaining notes are on the crystal's structure and ground state.", "At its size, the gap in r²SCAN+rVV10 is typically 20 to 40% too narrow, by our tests, and can be under half the real one."]}, "run_times": {"this_property": ["Our DFT code, r²SCAN single point, 2 runs (12 atoms): 11 s (36 k-points) and 29 s (135 k-points) on 4 vCPUs (AMD EPYC).", "Our DFT code, r²SCAN single point with band energies (12 atoms, 100 k-points, bands at 150 k-points): 32 s on 16 vCPUs (AMD EPYC).", "Our DFT code, r²SCAN single point with band energies (12 atoms, 100 k-points, bands at 5 k-points): 25 s on 4 vCPUs (AMD EPYC).", "Our DFT code, r²SCAN DFPT Γ-point phonons, permittivity and Born charges with their ground state (12 atoms, 135 k-points, further k-points of its own for the field's response): 3.8 min on 16 vCPUs (AMD EPYC)."]}}